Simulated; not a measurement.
{"formula": "SrCu2Al", "space_group": "R3m", "property": "orbital make-up of the electronic states", "method": {"name": "r²SCAN, with Löwdin's projections of the states", "program": "our DFT code", "known_error": "In our tests on 61 crystals, our DFT code and VASP agreed within 0.05 eV on a centre and 1 point on a share nine times in ten, but another choice of orbitals often changes a share by 10 to 60% of itself, and typically moves a centre by 0.1 eV, or by 0.3 for an early metal's d and 0.7 for a metal's p."}, "notes": ["Our DFT code projects the states on free atoms' orbitals, made orthogonal by Löwdin's method, and our own script averages over energy, so counts and shares are approximate.", "A shell's centre is the mean energy of the middle 80% of its filled states, over all its element's atoms, and its marks are the means around their 10% and 90% points. Its count includes its share of the bonds, so a formally empty shell has one too.", "Energies are from the Fermi level, and states are counted down to −12 eV, or −17 for Al 3p. A shell may have gaps between its marks, so its centre is a mean and needn't be a level. Weight in a distant band can pull a mark far out, and the centre too.", "Densities of states are of both spins, and are converged to about 5%, except beside narrow peaks and in dips. Those at the Fermi level are averaged over about 0.1 eV, so beside a steep edge they take in its tail.", "The rest of the states lies in shells that aren't named, such as most elements' outer s, or in no orbital, as between the atoms. Most metals' empty p shells aren't projected on, so their neighbours' counts and shares take in part of that weight.", "The empty d shell of Sr is projected on for the shares, and not for the counts.", "The d shell of Sr is wide enough to take in part of the neighbours' states, so its weight at the Fermi level can be too high."], "structure": {"cell": {"a": 4.235, "c": 16.673}, "sites": [["Sr", "3a", 0, 0, 0], ["Cu", "3a", 0, 0, 0.1882], ["Cu", "3a", 0, 0, 0.5071], ["Al", "3a", 0, 0, 0.8117]], "relaxed_in": "r²SCAN", "starting_structure": "a calculated one from the Alexandria database"}, "values": {"filled_shells": {"Cu 3d": {"electrons_per_atom": 9.8, "centre_eV": -3.17, "lower_mark_eV": -4.1, "upper_mark_eV": -2.2}, "Al 3p": {"electrons_per_atom": 3.1, "centre_eV": -2.3, "lower_mark_eV": -5.3, "upper_mark_eV": -0.3}}, "states_at_the_fermi_level_per_eV_per_atom": 0.43, "mean_states_per_eV_per_atom_in_ranges_from_the_fermi_level": {"−1.5 to 0 eV": 0.45, "−0.3 to 0 eV": 0.54, "0 to 0.3 eV": 0.39, "0 to 1.5 eV": 0.52}, "shares_at_the_fermi_level_percent": {"Al 3p": 42, "Sr 4d": 27, "Cu 3d": 12, "the rest": 18}, "states_at_the_fermi_level_per_eV_per_atom_of_its_element": {"Sr 4d": 0.47, "Cu 3d": 0.1, "Al 3p": 0.73}}, "ground_state": {"method": "r²SCAN", "program": "our DFT code", "energy_above_hull_meV_per_atom": 79, "magnetic_order": "none"}, "notes_on_the_results": {"notes": ["Within 1.5 eV of the Fermi level the density of states, per eV and atom and averaged over about 0.1 eV, is highest (0.81) at +0.65 eV. It stays above half of that from +0.28 to +0.97 eV. Within 1.5 eV of the Fermi level it is lowest (0.33) at +1.10 eV.", "The remaining notes are on the crystal's structure and ground state.", "The crystal's relaxation began in space group Cm with 4 atoms in the primitive cell, and ended within 0.03 Å of the higher symmetry of space group R3m.", "The crystal lies 79 meV per atom above another structure of this formula, one built by analogy with a form of SrCu₂Ga, in space group R-3m."]}, "run_times": {"this_property": ["Our DFT code, r²SCAN single point with density of states, 2 runs (4 atoms, 11×11×11 k-mesh, 20×20×20 k-mesh for the density of states): 30 s to 1.7 min each on 16 vCPUs.", "Of these, the runs added for the analysis of the shells (methods run: r²SCAN) used 27 vCPU-minutes.", "Of these, the runs added for the analysis of the Fermi level (methods run: r²SCAN) used 8.0 vCPU-minutes.", "A calculation may also rest on runs that weren't added for it."]}}